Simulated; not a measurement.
{"formula": "Y6MoO12", "space_group": "R-3", "property": "point defect", "of": {"defect": "Nd on Y's site"}, "method": {"name": "r²SCAN supercell at one k-point, searched from several starting structures in PBEsol, corrected for its size, and set against HSE06's band edges, with the 4f electrons of Nd held in the core, as many as Nd³⁺ has", "program": "VASP 6.6.1, with our DFT code for the band edges and the permittivity, and pydefect 0.10.1 for the correction", "known_error": "This sort of defect wasn't checked systematically, but donors' levels deeper than 0.1 eV were 0.4 eV from measured ones on average, and anion vacancies' 0.6 eV; any level at which the 4f shell of Nd gains or loses an electron is missing, and so is any charge that needs one; formation energies were 0.5 eV off for Schottky and Frenkel pairs, nearly all in halides, and a like calculation of neutral oxygen vacancies was 0.8 eV off."}, "notes": ["Charges from +4 to −2 were calculated, in a supercell of 76 atoms whose images lie 9.8 Å apart. There, at one mean-value k-point, away from Γ, VASP relaxed 56 defect structures with PBEsol, and then, with r²SCAN, the best at each charge that the defect held. A relaxation stops, often at its first step in the second functional, once it is predicted to gain under 4 meV more in the first or 8 meV in the second, and that gain is counted. One that runs out of steps may have up to 50 meV left. The size correction (after Kumagai and Oba) uses a static permittivity of 18 to 32 by axis.", "An electron that might trap itself beside it wasn't sought. This Nd has no valence electron left to give once the defect's charge is 0, so at +2 the further holes are on the host's atoms. Only the nearest neighbours are listed, so longer bonds may be left out.", "The remaining notes are on the crystal's structure and ground state.", "The gap in r²SCAN is typically 20 to 30% too narrow, by our tests."], "caution": "Some of these results are doubtful; see the notes after them.", "values": {"stable_charges": null, "transition_levels": null, "formation_energy_with_fermi_level_at_valence_band_top_eV": null, "formation_energy_with_fermi_level_in_mid_gap_eV": null}, "structure": {"cell": {"a": 9.75, "c": 9.326}, "sites": [["Y", "18f", 0.0424, 0.2551, 0.6439], ["Mo", "3a", 0, 0, 0], ["O", "18f", 0.032, 0.2235, 0.4003], ["O", "18f", 0.038, 0.1828, 0.8879]], "relaxed_in": "r²SCAN", "starting_structure": "a calculated one from the Materials Cloud three-dimensional crystals database, as copied in the data set Massive Atomic Diversity"}, "ground_state": {"method": "r²SCAN", "program": "our DFT code", "energy_above_hull_meV_per_atom": 0, "magnetic_order": "none"}, "notes_on_the_results": {"notes": ["The band edges are HSE06's, by our DFT code, 3.6 eV apart. Aligned by the mean electrostatic potential, HSE06's valence-band top lies 0.75 eV below r²SCAN's, and its conduction-band bottom 0.26 eV above r²SCAN's, whose gap is 2.64 eV with the supercell's settings. Unless it is said below, a deep level stays put while those edges move, so its depth changes by that edge's shift.", "The defect's levels aren't settled, since at a charge of −2 a run didn't finish or didn't settle.", "The study goes on without counting those runs of the defect, so none of the numbers below is settled. That leaves no calculated state at a charge of −2, though one there may be stable. It may lie far lower, so any formation energy below may be far too high, and any charge beyond those that were calculated is a guess. As the Fermi level rises through the gap, the defect's charge goes from +2 to +1, then 0. (+2/+1) isn't settled: it comes out 0.41 eV above the valence-band top and 3.23 eV below the conduction-band bottom, but would move towards the trapped hole's level by as much as that one is too deep. The crossing (+2/0) doesn't depend on that, and lies 0.63 eV above the valence-band top. (+1/0) lies 0.84 eV above the valence-band top and 2.80 eV below the conduction-band bottom: its hole traps itself on a pair of O that were 2.68 Å apart. That comes from the closed shell's own orbital, counted from the band edge, which avoids the self-interaction that spreads such a carrier. This level moves with that edge, so HSE06's shift is no part of its depth. This study doesn't try the perfect crystal, which may trap a hole as deeply by itself.", "At a charge of 0, it has 7 O at 2.27 to 2.61 Å, where Y had 7 O at 2.18 to 2.67 Å. At a charge of +2, it has 7 O at 2.23 to 2.70 Å, where Y had 7 O at 2.18 to 2.67 Å, and one O atom has moved 1.3 Å off its site, and two O have formed a bond of 1.49 Å. At a charge of +1 the defect has the trapped hole. It is shared by two O, which close from 2.68 to 2.39 Å and hold 37% of its orbital each.", "Formation energy, not settled: 0.31 eV with the Fermi level in mid-gap (−0.95 eV at the valence-band top and 0.31 eV at the conduction-band bottom), under the conditions of growth that favour the defect most, with chemical potentials, counted from the elements at 0 K, of −7.63 eV for Nd and −8.03 eV for Y, in equilibrium with solid Y₂O₃ from the Materials Project and solid Nd₂MoO₆ from the Materials Project. Where the energy is below zero, the defect would form until it had moved the Fermi level.", "At a charge of +1 the defect can capture an electron from the conduction-band bottom, which frees 2.80 eV. Its luminescence isn't settled, since its levels aren't, so these numbers are only for information. The atoms then move, by 3.0 amu^½ Å in mass-weighted distance, and give 1.25 eV to phonons, so the emission peaks at 1.55 eV. Of that relaxation, 0.35 eV is the correction for the cell's size, mostly for the ions' polarisation beyond it. The motion and its forces are only those within the cell. By the forces that set off that motion, the phonons' mean energy is 53 meV, and so the Huang–Rhys factor is 24. That makes the band 0.60 eV wide at half its height in the cold, and 0.69 eV at 300 K. The two states' parabolas cross 0.48 eV up, which is the classical barrier to capture without light. Any error in HSE06's gap passes into these energies.", "At a charge of −2 at least one starting structure didn't settle, or rearranged the whole cell, and is left out. The 4f electrons of Nd are held in the core, so any band edge, level or trapping that they would bring is left out."]}, "run_times": {"this_property": ["Our DFT code, r²SCAN single point (19 atoms, 54 k-points): 7 s on 4 vCPUs (Intel Xeon 6975P-C).", "Our DFT code, HSE06 single point with band energies (19 atoms, 54 k-points, bands at 5 k-points): 1.8 min on 16 vCPUs (AMD EPYC).", "Our DFT code, r²SCAN single point with band energies (19 atoms, 100 k-points, bands at 4 k-points): 10 s on 4 vCPUs (Intel Xeon Platinum 8488C).", "Our DFT code, r²SCAN DFPT Γ-point phonons, permittivity and Born charges with their ground state (19 atoms, 81 k-points, further k-points of its own for the field's response): 40 s on 16 vCPUs (AMD EPYC).", "pydefect, finite-size charge corrections, 56 runs: 2 to 7 s each on 4 vCPUs, summing to 2.6 min.", "Its runs, timed or not, include those on the perfect crystal, and any on an element, but not those behind its hull of competing phases."]}}